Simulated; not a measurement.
{"property": "binding of a point defect to a dislocation", "host": "Ge", "host_structure": "diamond-cubic", "dislocation": "90° Shockley partial", "burgers_vector": "1/6⟨112⟩, 2.32 Å long", "line": "⟨110⟩", "glide_plane": "{111}", "form": "glide set, with the single-period reconstruction, which in r²SCAN lies 0.05 eV/Å above the lowest form found", "defect": "Ag in place of Ge", "series": ["Substitutes for Ge, and its vacancy, at the 90° Shockley partial (single period) in Ge, by defect", "Ag in place of Ge at the dislocations of Ge, by dislocation", "Substitutional Ag at the 90° Shockley partial (single period) in diamond-cubic elements, by host"], "definition": "The defect's energy in the perfect crystal less that at its best place found at the core, each over the same cell without it, so that a positive value means attraction. The defect is defined by the atoms added and removed, and may take any shape. The main value has the Fermi level at the middle of each method's own gap, and on each side the charge that HSE06 makes stable there, among those found. The cores' own bands keep their filling.", "cell": "A periodic cell of 576 atoms, 16.1 Å long along the line, has two straight dislocations of opposite sign, joined by a ribbon of intrinsic stacking fault. Each lies 20 Å from the nearest other, and the cell was strained to cancel its mean stress, except along the line. One dislocation takes the defect.", "method": "Plane-wave PAW DFT in our DFT code, at 0 K, with no vibrations or spin–orbit coupling. Every run has a cutoff of 330 eV (the middle of its fade, and below the program's default for many elements), with our DFT code's larger frozen core for Ge, and Gaussian smearing of 0.01 eV. r²SCAN relaxed the structures, at its own lattice. The values in HSE06 and a dielectric-dependent r²SCAN hybrid (5.6% exact exchange, which is 1/ε∞ in r²SCAN) are single points on those. Each supercell's energy follows our DFT code's search for lower electronic states, magnetic ones included. The reference is a perfect supercell of 576 atoms with the same length along the line. Forces are under 0.02 eV/Å, at the k-point (¼, ¼, ¼). Charged cells have Kumagai and Oba's correction, with r²SCAN's static permittivity (a mean of 17.7), and the two cells are aligned by the potential at the atoms farthest from the cores. A charge counts only where our own test finds its carriers bound to the defect, and not spread through the cell or along a core. A carrier that only a hybrid's own relaxation would trap is missed.", "search": "At the core the learned potential PET-MAD made 66 relaxations, from unlike sites and from random leaps. At each charge of the main search another learned potential relaxed 46 starts. DFT relaxed 15 structures: the lowest of those and some sites picked for their strain or bonding, and at other charges its own lowest and some with a bond opened. The perfect crystal was searched likewise, with 10 in DFT.", "known_errors": "This kind of calculation missed its small check against measurements. In Si, r²SCAN binds neutral O 44% and neutral B 90% more strongly than measured, and neutral Au 53% more weakly, though measurements average over sites. A weaker check of sites, mostly against images of nitride alloys, passed with 9 of 10: in eight cases in GaN, AlN and diamond (four from one experiment) r²SCAN puts the solute on the observed side of the core, as its size alone would, and in GaN it picks the dislocation that gathers more Al, but not the one that gathers more Mg. Binding energies in other hosts, and the charge levels, are unchecked. In 15 repeats, a cell with 1.8 times the atoms changed r²SCAN's binding by 0.025 eV (3%) on average, and by up to 0.08 eV (20%) for a charged dopant in GaAs. In 5, a longer line changed it by 0.016 eV (1%) on average. In 29 random cases, two searches from different seeds, one twice as wide and neither with exchanges of atoms, gave main values within 0.05 eV in 25. For a vacancy and an interstitial in SiC they differed by 0.6 and 0.7 eV (19 and 66%). In 6 cases the energy at some charge differed by over 0.1 eV, so the other charges and the levels are less sure. On 67 bindings in 14 semiconductors, r²SCAN in VASP differed by 0.024 eV (2%) on average, and at most by 0.18 eV (43%), for Cu in InP. That leaves out five in which VASP ended in another spin state, and those in which it gave no value. In 58 tests of r²SCAN, PBEsol and RPBE on small cells, these settings gave forces within 0.5% of those at 600 eV with the default cores.", "doubts": ["Some of these results are doubtful; see the notes after them."], "charge": {"at_the_core": -1, "in_the_perfect_crystal": -1}, "binding_energy_eV": {"r²SCAN": 1.36, "HSE06": 1.53, "dielectric-dependent r²SCAN hybrid": 1.42}, "agreement": "All find attraction. They span 0.17 eV, or 12% of their mean size.", "by_charge": {"+3": {"r²SCAN at the core": "leaves holes in a band", "r²SCAN in the perfect crystal": "leaves holes in a band"}, "+2": {"r²SCAN at the core": "not calculated", "r²SCAN in the perfect crystal": "4 Ge at 2.49–2.50 Å, 1.0 μB, and metastable, as freeing carriers to a band gains 0.10 eV"}, "+1": {"r²SCAN at the core": "4 Ge at 2.50–2.58 Å, 0.0 μB, but not stable while the clean core is neutral, so the core itself may hold these carriers", "r²SCAN in the perfect crystal": "4 Ge at 2.48–2.50 Å, 0.0 μB"}, "0": {"r²SCAN at the core": "4 Ge at 2.50–2.57 Å, 1.0 μB", "r²SCAN in the perfect crystal": "4 Ge at 2.48 Å, 1.0 μB", "binding_eV": {"r²SCAN": 1.35, "HSE06": 1.56}}, "−1": {"r²SCAN at the core": "4 Ge at 2.49–2.53 Å, 0.0 μB", "r²SCAN in the perfect crystal": "4 Ge at 2.46–2.47 Å, 0.0 μB", "binding_eV": {"r²SCAN": 1.36, "HSE06": 1.53}}, "−2": {"r²SCAN at the core": "not calculated", "r²SCAN in the perfect crystal": "4 Ge at 2.44–2.46 Å, 1.0 μB"}, "−3": {"r²SCAN at the core": "not calculated", "r²SCAN in the perfect crystal": "4 Ge at 2.43 Å, 0.0 μB, and metastable, as freeing carriers to a band gains 0.23 eV"}}, "charge_levels": {"about": "Transitions between the charges that count, in eV above the perfect crystal's valence edge, so with no shallow, hydrogen-like ones. HSE06 has only the charges that r²SCAN makes stable in or near its gap, at the core or in the crystal. The core's are given only within the window in which the clean core stays neutral, as judged by the clean array's bands and by opening a bond to trap two carriers.", "r²SCAN": {"crystal's_gap": 0.34, "in_the_perfect_crystal": {"+1/0": 0.04, "0/−1": 0.13}, "window": [0.02, 0.25], "at_the_core": {"0/−1": 0.12}, "binding_eV_with_the_Fermi_level_at_the_window's_ends": [1.33, 1.36]}, "HSE06": {"crystal's_gap": 0.77, "in_the_perfect_crystal": {"+1/0": 0.1, "0/−1": 0.21, "−1/−2": 0.53, "−2/−3": 0.71}, "window": [0.04, 0.61], "at_the_core": {"0/−1": 0.25}, "binding_eV_with_the_Fermi_level_at_the_window's_ends": [1.52, 1.44]}}, "by_place": {"about": "r²SCAN's binding at each unlike place that it relaxed, with the charge −1 there and in the perfect crystal.", "columns": ["x from the core's middle (Å)", "y", "the clean site's volume (% over the crystal's)", "nearest atoms", "binding (eV)"], "rows": [[1.2, -0.6, -0.6, "4 Ge at 2.49–2.53 Å", 1.36], [-0.8, -0.6, 0.8, "4 Ge at 2.50–2.54 Å", 1.3], [-2.1, 0.3, 1.7, "4 Ge at 2.48–2.54 Å", 1.07], [2.5, 0.3, 1.3, "4 Ge at 2.48–2.55 Å", 1.07], [0.7, 3.4, 7.0, "4 Ge at 2.52–2.54 Å", 0.76], [10.1, 9.4, 0.1, "4 Ge at 2.46–2.47 Å", 0.12, "between the dislocations"], [-0.4, -4.0, -6.1, "4 Ge at 2.42–2.46 Å", -0.03]]}, "structures_in_r²SCAN": {"about": "Of the main states. Atoms are given in Å from the guest, with z along the line, and at the core y normal to {111}. The crystal's nearest neighbours are 2.46 Å apart. A Löwdin charge depends on its basis, and suits only a comparison of the two places.", "clean_core": {"period_ang": 4.02, "in_8.03_ang_of_line": {"rings_of_3_4_5_or_7_atoms": {"5": 2, "7": 6}, "atoms_without_their_four_usual_neighbours": {}}, "shortest_and_longest_bonds_ang": {"Ge–Ge": [2.4, 2.56]}, "least_and_greatest_bond_angle_deg": [96, 134]}, "at_the_core": {"ang_from_the_core's_middle": 1.3, "side": "the extra half-plane's (compressed)", "clean_site's_Voronoi_volume_percent_over_the_crystal's": -0.6, "clean_site's_neighbours": {"Ge": 4}, "electron's_potential_energy_at_the_clean_site_over_the_far_atoms'_eV": 0.05, "nearest_atoms": "4 Ge at 2.49–2.53 Å", "ang_off_its_site": 0.26, "host_atoms_that_moved_over_0.3_bonds": 0, "Lowdin_charge_e": 0.74, "moment_added_to_the_cell_muB": 0.0, "charge_correction_eV": 0.04, "atoms": ["Ag 0.00 0.00 0.00", "Ge 0.98 0.92 2.09", "Ge 1.37 0.82 -1.94", "Ge -2.14 -0.19 1.33", "Ge 0.57 -2.42 -0.47", "Ge -3.10 0.77 -0.74", "Ge -2.13 -0.19 -2.88", "Ge -1.59 -3.45 -0.53", "Ge 0.80 3.35 1.71", "Ge 3.42 0.04 1.78", "Ge 0.25 -0.16 -3.84", "Ge -2.65 -2.58 1.47", "Ge 1.66 -3.28 1.56", "Ge -0.42 4.03 -0.39", "Ge 0.87 3.24 -2.37", "Ge 0.13 -0.14 4.19", "Ge 3.67 0.05 -2.25", "Ge -2.85 3.25 -0.51"]}, "in_the_perfect_crystal": {"nearest_atoms": "4 Ge at 2.46–2.47 Å", "ang_off_its_site": 0.04, "host_atoms_that_moved_over_0.3_bonds": 0, "Lowdin_charge_e": 0.73, "moment_added_to_the_cell_muB": 0.0, "charge_correction_eV": 0.05, "atoms": ["Ag 0.00 0.00 0.00", "Ge -2.26 -0.98 0.00", "Ge 0.18 2.45 0.00", "Ge 1.10 -0.77 -2.07", "Ge 1.09 -0.77 2.07", "Ge -1.08 3.24 -1.97", "Ge -3.41 -0.07 -1.97", "Ge -1.08 3.24 1.97", "Ge -3.42 -0.07 1.97", "Ge 1.16 -3.23 -2.02", "Ge 1.16 -3.24 2.02", "Ge 3.44 -0.02 2.02", "Ge 3.44 -0.02 -2.02", "Ge 0.03 -0.02 -4.09", "Ge 0.03 -0.02 4.10", "Ge -2.36 -3.39 0.00", "Ge 2.41 3.36 0.00"]}}, "notes_on_the_results": {"doubts": ["Our DFT code warned of gap_may_close in HSE06 and the dielectric-dependent r²SCAN hybrid."]}, "run_times": ["r²SCAN relaxation of the host alone in the dipole's cell, with a search for lower electronic states, in our DFT code (576 atoms): 386 s on 32 vCPUs (AMD EPYC).", "a search of a defect's sites and shapes, with the learned potential PET-MAD, 2 runs (576 atoms): 211 to 231 s each on 16 vCPUs (AMD EPYC).", "r²SCAN relaxation of the defect in the dipole's cell, with a search for lower electronic states, in our DFT code, 15 runs (576 atoms): 38 to 67 s each on one H100.", "relaxations with a learned potential, and not DFT, 11 runs (576 atoms): 4 to 13 s each on one shared H100.", "HSE06 single point of the defect in the dipole's cell, with a search for lower electronic states, in our DFT code, 3 runs (576 atoms): 60 to 119 s each on one H100.", "HSE06 single point of the host alone in the dipole's cell, with a search for lower electronic states, in our DFT code (576 atoms): 48 s on one H200.", "r²SCAN relaxation of carriers that the clean core traps, in the dipole's cell, with a search for lower electronic states, in our DFT code, 2 runs (576 atoms): 402 to 1,248 s each on 32 vCPUs (AMD EPYC).", "dielectric-dependent r²SCAN hybrid single point of the defect in the dipole's cell, with a search for lower electronic states, in our DFT code (576 atoms): 70 s on one H100.", "dielectric-dependent r²SCAN hybrid single point of the host alone in the dipole's cell, with a search for lower electronic states, in our DFT code (576 atoms): 57 s on one H200.", "r²SCAN relaxation of the host alone in the perfect supercell, with a search for lower electronic states, in our DFT code (576 atoms): 359 s on 32 vCPUs (AMD EPYC).", "r²SCAN relaxation of the defect in the perfect supercell, with a search for lower electronic states, in our DFT code, 10 runs (576 atoms): 37 to 82 s each on one H100.", "HSE06 single point of the defect in the perfect supercell, with a search for lower electronic states, in our DFT code, 6 runs (576 atoms): 59 to 190 s each on one H100.", "HSE06 single point of the host alone in the perfect supercell, with a search for lower electronic states, in our DFT code (576 atoms): 46 s on one H200.", "dielectric-dependent r²SCAN hybrid single point of the defect in the perfect supercell, with a search for lower electronic states, in our DFT code (576 atoms): 75 s on one H100.", "dielectric-dependent r²SCAN hybrid single point of the host alone in the perfect supercell, with a search for lower electronic states, in our DFT code (576 atoms): 62 s on one H200."]}